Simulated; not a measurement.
{"property": "core-level binding energies and their shifts (XPS)", "surface": "β-Si₃N₄(0001) with 6.0 OH and 6.0 NH per nm²", "species": "AlCl3 (aluminium trichloride), adsorbed whole. Its Al is bonded to 1 O of the surface. It accepts 3 hydrogen bonds. Within the slab 1 O–H bond opened and 1 N–H bond formed.", "structure_from": "r²SCAN+rVV10 in our DFT code relaxed it, after a search with a learned potential. It's the lowest structure found in which the adsorbate stays whole, and its reactions, which may lead lower, weren't searched for. In that functional it lies at -2.22 eV from the clean slab and the free adsorbate.", "series": ["Core levels after adsorption of the methylaluminium chlorides on β-Si₃N₄(0001) with 6.0 OH and 6.0 NH per nm², changing the number of Cl", "Core levels after adsorption of compounds of Al on β-Si₃N₄(0001) with 6.0 OH and 6.0 NH per nm², changing the ligands", "Core levels after adsorption of AlCl3 on β-Si₃N₄(0001), changing how the surface is ended"], "slab": "The slab was cut from the bulk crystal, with five atomic planes. Its lowest layers are held at the bulk's places, and their cut bonds are capped with H. Its top was annealed with the learned potential PET-MAD-S 1.6, and r²SCAN+rVV10 then chose among several forms. Here its cell has 45 Si, 60 N, 36 H, 9 O, Al and 3 Cl in all, on 1.50 nm², which makes 0.67 of the added species per nm². The crystal's own narrow channels run straight through the slab, to its held back. Its lowest empty level lies at its back. The clean face is metastable, as a rearranged form of a slab of 150 atoms lies about 5.2 eV lower in r²SCAN+rVV10.", "definition": "A binding energy is the energy that takes one electron out of that atom's core shell, with the other electrons relaxed and the nuclei held, as in the main line of an X-ray photoelectron spectrum (XPS). It counts from the clean face's vacuum level, with the substrate's own lines held where they are on the clean face, as spectra are aligned in practice. A measured spectrum counts from the sample's Fermi level, and so lies several eV lower, so it's the distances between the lines here, the substrate's included, that compare with one. A shift is this line less the other, so that a positive one is a higher binding energy. Its initial-state part is the change in the depth of the shell's Kohn–Sham level without a hole, and its final-state part is the rest, which is negative where the hole is better screened. Satellites, multiplets and vibrations are left out.", "method": "Plane-wave PAW DFT in VASP 6.6.1, in r²SCAN, HSE06 and PBEsol, all on that one structure, with a cutoff of 450 eV, real-space projectors, Gaussian smearing of 0.05 eV, the Γ point, and the Coulomb kernel cut off across the vacuum. The PAW files are Si_GW, N_GW, H, O, Al_GW and Cl_GW. Each energy is the difference of two self-consistent total energies, with and without the hole (ΔSCF). The hole is spherical and has no spin, and the rest of the core is frozen. The runs have no spin. The electron leaves the slab. Our own classical correction turns the thin slab, with a hole in every cell, into a thick solid with one hole. It treats the hole as a charge in a layered dielectric (after Komsa and Pasquarello, Phys. Rev. Lett. 110, 095505, 2013), whose permittivity is the slab's own answer to a field in r²SCAN. With a hole the bands' fillings are held, with few or no empty bands, so VASP's warnings of too few bands and of their order are expected. The energy is minimised until a step gains under 3 meV, or for at most 16 steps (twice, if those still gain over 30), in PBEsol from the ground state's orbitals, and then in each other functional from the last one's. That aims at the state which grows out of the ground state, though where the hole pulls an empty level down, electrons can drift into it. Charges are Bader's, from critic2, and count the hole's own. They're only a rough guide to a shift, since a hole makes its atom's basin swell, and the border between two atoms of one element moves easily. So a species' gain of Bader electrons overstates what the hole draws from the slab, most of all where its atom is bonded to the surface. A bond here is a distance within about 0.4 Å of the sum of two covalent radii.", "scale": "The calculation gives only differences, so each functional is made to match one measured line of each element, which no shift depends on: Al 2p3/2 at 72.7 eV from the Fermi level in aluminium (as given by Preobrajenski et al., 2021), with HSE06 made to match r²SCAN on AlCl3 gas instead; Cl 2p3/2 at 207.39 eV in HCl gas (as given by Beach, 1985); O 1s at 539.9 eV in H2O gas (as given by Ozaki et al., 2016); N 1s at 405.52 eV in NH3 gas (as given by Jana and Herbert, 2023); Si 2p3/2 at 107.1 eV in SiH4 gas (our estimate from the 107.3 eV that Ozaki et al., 2016 give for Si 2p, which we take for the doublet's centre). ", "known_errors": "Our lab check was on OH, water and small molecules on oxides, half of them on TiO₂. r²SCAN missed 14 measured shifts between two lines of one element in one sample by 0.30 eV on average, or 11% of their mean size (HSE06 by 0.31 eV and PBEsol by 0.29 eV), and by 1.1 at most, and had the right sign in 14 of the 14 of 0.2 eV or more. It missed 4 distances between lines of unlike elements by 0.34 eV on average, or 0.16% (HSE06 by 0.26 eV and PBEsol by 0.53 eV), and by 0.5 at most. That met our own marks. It had no case like this one, with such a species on this sort of substrate, so these values' errors may be larger. The scale of Al is set in a metallic crystal, and carries over to other materials less well. On such scales r²SCAN's binding energies of gases were off from measurements by -0.1 to +0.1 eV for Sn, -1.2 to -0.3 eV for Ti, -1.1 to -0.3 eV for Cr, +0.3 to +0.4 eV for Fe and +0.2 to +0.9 eV for Co (at most 0.3%), and no other element was tested. A distance between such a line and another element's has that error too, and shifts between like compounds should be surer. On the molecules by which we chose the PAW files, r²SCAN's shifts differed on average from those of all-electron PySCF, whose whole core relaxes, by 0.15 eV for Al (6%; 6 molecules; 0.09 eV in the final-state part alone), 0.09 eV for Cl (3%; 7 molecules; 0.03 eV in the final-state part alone), 0.03 eV for O (2%; 8 molecules; 0.05 eV in the final-state part alone), 0.04 eV for N (1%; 8 molecules; 0.02 eV in the final-state part alone) and 0.18 eV for Si (7%; 6 molecules; 0.11 eV in the final-state part alone). In tests on a few insulators and semiconductors, a line moved by 0.03 eV on average and 0.16 at most with the holes twice as far apart, at the same coverage (21 holes, in PBEsol); by 0.03 eV on average and 0.10 at most with a thicker slab (9 holes, in PBEsol); by 0.01 eV on average and 0.08 at most with a finer k-mesh (15 holes, in PBEsol); by 0.03 eV on average and 0.13 at most with a cutoff of 600 eV and exact projectors (9 holes, in r²SCAN). Between our thin slabs of one compound, the distance of the substrate's own lines from each other varies by up to about 0.4 eV (0.7 in SrTiO₃). No shift of a surface species from a free molecule was checked against measurements, and such a one also has the error of the face's vacuum level. The lines are for this coverage, and include the field of the species in the other cells. In three PBEsol tests outside metals, a quarter of the coverage moved a line by 0.14 to 0.37 eV, or 14 to 27% of the species' change to the vacuum level. A line also depends on its structure: bonds 0.02 Å shorter moved one molecule's Hf 4f by 0.22 eV.", "substrate": {"about": "Its own lines are of a hole on one atom near the clean slab's middle, which is only 4 Å under its outermost atoms, moved by their initial-state shifts to the mean of that element's atoms there.", "binding_energy_eV": {"Si 2p3/2": {"r²SCAN": 107.09, "HSE06": 107.14, "PBEsol": 106.93}, "N 1s": {"r²SCAN": 402.82, "HSE06": 402.9, "PBEsol": 402.92}}, "standard_deviation_of_those_atoms'_levels_in_r²SCAN_eV": {"Si": 0.03, "N": 0.1}, "electronic_permittivity_in_the_slab's_middle_in_r²SCAN": 4.0, "change_of_the_vacuum_level_from_the_clean_face's_in_r²SCAN_eV": 0.44}, "lines": [{"line": "Al 2p3/2", "atom": "Al1", "which_is": "Al in AlCl3, bonded to 3 Cl, and to O of the surface", "atoms_like_it_with_itself": 1, "bond_lengths_ang": {"Cl": [2.11, 2.15, 2.18], "surface O": [1.75]}, "height_over_the_clean_face's_outermost_heavy_atom_ang": 1.7, "binding_energy_eV": {"r²SCAN": 80.36, "HSE06": 80.3, "PBEsol": 80.12}, "shifts": [{"from": "free AlCl3's Al bonded to 3 Cl", "eV": {"r²SCAN": -2.28, "HSE06": -2.34, "PBEsol": -2.28}, "initial-state_part_in_r²SCAN_eV": -1.24, "final-state_part_in_r²SCAN_eV": -1.04}], "in_r²SCAN": {"bader_charge_without_and_with_the_hole_e": [2.42, 2.67], "species'_gain_of_bader_electrons_with_the_hole": 0.17, "correction_for_the_hole's_images_already_included_eV": 2.37}}, {"line": "Cl 2p3/2", "atom": "Cl2", "which_is": "Cl in AlCl3, bonded to Al", "atoms_like_it_with_itself": 3, "bond_lengths_ang": {"Al": [2.15]}, "hydrogen_bonds": ["accepted from O, 2.28 Å from the H"], "height_over_the_clean_face's_outermost_heavy_atom_ang": 2.2, "binding_energy_eV": {"r²SCAN": 204.68, "HSE06": 204.65, "PBEsol": 204.7}, "shifts": [{"from": "free AlCl3's Cl bonded to Al", "eV": {"r²SCAN": -1.75, "HSE06": -1.78, "PBEsol": -1.75}, "initial-state_part_in_r²SCAN_eV": -0.7, "final-state_part_in_r²SCAN_eV": -1.05}], "in_r²SCAN": {"bader_charge_without_and_with_the_hole_e": [-0.8, 0.02], "species'_gain_of_bader_electrons_with_the_hole": 0.1, "range_of_the_like_atoms'_initial-state_shifts_from_this_one_eV": [-0.32, 0.23], "correction_for_the_hole's_images_already_included_eV": 2.41}}, {"line": "O 1s", "atom": "O3", "which_is": "surface O bonded to Si, and to Al of the species", "atoms_like_it_with_itself": 1, "bond_lengths_ang": {"Si": [1.61], "species Al": [1.75]}, "hydrogen_bonds": ["accepted from N, 2.26 Å from the H", "accepted from N, 1.77 Å from the H"], "height_over_the_clean_face's_outermost_heavy_atom_ang": -0.1, "binding_energy_eV": {"r²SCAN": 536.87, "HSE06": 536.83, "PBEsol": 536.93}, "in_r²SCAN": {"bader_charge_without_and_with_the_hole_e": [-1.63, -0.93], "correction_for_the_hole's_images_already_included_eV": 2.14}}, {"line": "N 1s", "atom": "N4", "which_is": "surface N bonded to 2 H and 2 Si", "atoms_like_it_with_itself": 1, "bond_lengths_ang": {"H": [1.03, 1.04], "Si": [1.82, 1.83]}, "hydrogen_bonds": ["donated to O, 2.00 Å from the H", "donated to O, 1.77 Å from the H"], "height_over_the_clean_face's_outermost_heavy_atom_ang": -1.3, "binding_energy_eV": {"r²SCAN": 405.6, "HSE06": 405.7, "PBEsol": 405.5}, "shifts": [{"from": "the substrate's own line", "eV": {"r²SCAN": 2.78, "HSE06": 2.8, "PBEsol": 2.59}, "initial-state_part_in_r²SCAN_eV": 2.1, "final-state_part_in_r²SCAN_eV": 0.68}], "in_r²SCAN": {"bader_charge_without_and_with_the_hole_e": [-1.8, -1.57], "correction_for_the_hole's_images_already_included_eV": 1.98}}], "agreement_of_the_functionals": {"shifts_whose_sign_they_agree_on": 3, "shifts_whose_sign_they_disagree_on": 0, "their_mean_span": "0.10 eV, or 5% of the shifts' mean size"}, "clean_face's_top_atoms'_binding_energies_in_r²SCAN_eV": ["O bonded to H and Si, 0.0 Å deep: 537.84", "N bonded to H and 2 Si, 1.4 Å deep: 403.61", "N bonded to 3 Si, 1.2 Å deep: 402.98", "N bonded to 3 Si, 2.8 Å deep: 403.04"], "structure": {"about": "In Å, with z along the outward normal. The atoms with lines are numbered, and the rest of the species and the slab's nearest atoms follow.", "cell_ang": [[13.158, 0.0, 0.0], [-6.579, 11.395, 0.0], [0.0, 0.0, 21.0]], "atoms": ["Al1 0.00 0.00 0.00", "Cl2 -1.94 -0.74 0.53", "O3 0.07 -0.10 -1.75", "N4 0.22 -2.49 -2.97", "Cl 0.16 2.10 0.54", "Cl 1.65 -1.12 0.69", "H 1.06 -2.72 -2.41", "H -0.20 -1.74 -2.38", "Si -0.42 0.78 -3.00", "Si 0.74 -1.61 -4.48", "Si -0.86 -3.96 -2.97", "H 2.19 0.38 -2.35", "H -3.47 -0.47 -1.13", "H -1.39 3.26 -0.89", "H 1.96 3.21 -0.86", "N 0.00 -0.07 -4.45", "N 0.24 2.36 -2.90", "O -1.75 -3.84 -1.63", "N 0.25 -5.23 -2.88", "N -2.11 0.95 -3.07", "N -1.75 -3.80 -4.44", "N 2.44 -1.43 -4.33", "N 0.23 -2.45 -5.89", "O 2.32 -4.10 -1.69", "H -2.56 1.34 -2.25", "Si 1.95 -5.02 -2.98", "N 2.62 1.02 -3.02", "H -2.50 -3.23 -1.70", "N 2.40 -4.20 -4.45", "O -4.26 -0.30 -1.67"]}, "run_times": ["the ground state of a slab in VASP, in PBEsol and then r²SCAN and then HSE06, with its answer to a field (154 atoms): 1,977 s on 16 vCPUs (AMD EPYC).", "a core hole of a slab in VASP, in PBEsol and then r²SCAN and then HSE06, 4 runs (154 atoms): 780 to 1,158 s each on 16 vCPUs (AMD EPYC)."]}